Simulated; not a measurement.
{"step": "SiH3Cl* → SiH3* + Cl*", "covered_by": "CH2CHCH2*, 6 in the cell, or 5.2 a nm²", "face": "NiSi₂(111)", "about": "Part of a network of reactions for the thermal atomic layer deposition of NiSi2 on itself. The slab was cut from the crystal at rev-vdW-DF2's lattice (a = 5.437 Å), and is 10.9 Å thick, with its lowest 50% of atoms held and Si outermost. In rev-vdW-DF2 it had the lowest surface energy of 18 endings of 9 low-index faces that aren't polar, each in its smallest cell, at chemical potentials midway between those of the film's equilibria with its two neighbouring solids. In rev-vdW-DF2's tests of this slab with Cl, CO and an adatom, a finer k-mesh than the energies' moved an energy of adsorption by up to 0.02 eV (2.5%), a wider cell (where the site was the same) by 0.009 eV (1.1%), and more held layers by 0.01 eV (1.2%), where the percentages are of those energies' mean size.", "method": "Plane-wave PAW DFT in our DFT code. rev-vdW-DF2 made the structures and vibrations, from starts that learned potentials proposed, and r²SCAN+rVV10, optB88-vdW and RPBE are single points on those structures. optB88-vdW is close kin to rev-vdW-DF2, so their agreement shows little. RPBE has no dispersion, so it binds large fragments too weakly, to the slab and to each other. A star marks what is adsorbed. Energies are electronic, with no zero-point energy unless they say so. PET-MAD ran with D3 dispersion. The slab is Ni36Si72, with its lowest 54 atoms held, in a cell of 1.15 nm² by 30 Å, with a dipole correction. Its k-mesh is 2×2 shifted for structures and 3×3 shifted for energies, which are extrapolated from a Gaussian smearing of 0.2 eV. Each energy had a search for lower electronic states. rev-vdW-DF2's also tested for a magnet, and the other methods have spin only where it found one. In a bond or a structure the slab's atoms are marked (s) and the layer's (l), and z is from the slab's highest atom under the layer alone. Atoms count as bonded within 1.22 times the sum of their covalent radii plus 0.1 Å, and hollows of different stacking aren't told apart. Wavenumbers are with the slab held still, so by the reduced mass the stretch of a bond to one of its atoms is too low, by up to about half where that atom is much the lighter. The layer is held still too, so the stretch of a heavy atom's bond to one of its light atoms can be several times too low. The layer's copies are spectators, and whatever the equation names is added to them. Every structure has that same count, which stay whole on the slab but are arranged anew, and its energy is taken against the layer alone, as its own search arranged it, which needn't be the lowest way. What is added can squeeze the spectators into the rest of a small cell, which can cost more than on a wide face at this coverage. Only a metal atom that is added, bare or in a complex, may bond to spectators, and not if one of its ligands is their like. Any other bond to one counts as another species, and so as another step. Whether such a layer would form, or last at a process's temperature, isn't tested here. Each reactant and product is at its lowest found, in a cell of its own with the whole layer. But SiH3Cl* was sought by landing the free molecule, so a lower form may lie behind a barrier. A path may pass through such a form, and the values still count from the given one.", "the_layer_alone_in_rev-vdW-DF2": {"copies_by_their_bonds": {"C to 1 Si": 4, "C to 1 Si (×3)": 2}, "it_rebuilds_the_face": "It moves atoms of the slab by up to about 0.9 Å."}, "search": "The learned potential PET-MAD began 36 scans and 80 guesses with the bonds half made, tried tops in 96 further arrangements of the spectators, and refined the lowest. DFT tried 3 of its lowest paths, and a lower one may exist. Moves between sites, of the spectators too, are taken to be faster than the step.", "known_errors": ["Against 15 barriers of small molecules on Ru, Rh, Ir and NiAl, derived from measurements (three are those of functionals that match molecular beams, one of them RPBE), the mean absolute error was 0.41 eV (46% of the mean size) in rev-vdW-DF2, 0.50 (55%) in r²SCAN+rVV10, 0.35 (39%) in optB88-vdW and 0.16 (18%) in RPBE. On average rev-vdW-DF2 put the 7 from the gas 0.56 eV (77%) too low, the 5 splittings on the surface 0.29 eV (31%) too low and the 3 recombinations 0.28 eV (22%) too high. In rev-vdW-DF2, 29 differences between them of over 0.2 eV (0.87 on average) were 58% off, and 86% had the right sign. So rev-vdW-DF2 missed our pass mark (0.2 eV and 25%, with differences under 50% off and 85% right in sign). RPBE met it. Trends between faces are barely tested. No measured case had a halogen, a precursor or a large ligand, or was on Mo or a silicide.", "That check is of clean faces. Among spectators only two values were checked, water's binding among O on Ru and CO's barrier to burning among O on Rh (with 0.44 of a layer, against the measured 0.5), and the mean absolute error was 0.18 eV (20% of the mean size) in rev-vdW-DF2, 0.33 (37%) in r²SCAN+rVV10, 0.18 (21%) in optB88-vdW and 0.27 (30%) in RPBE. These are too few for a pass.", "A lower arrangement may exist. A fragment that is no step's reactant has seldom had such a start.", "Of 161 random states and tops on covered faces, a search twice as long from another seed found one lower by over 0.1 eV for 29 (18%), by 1.12 eV at most, and only a higher one for 25. It found one for 1 of the 2 that had none.", "In 14 random cases with no spin in the narrower cells, VASP's r²SCAN+rVV10 gave the saddles' heights over their two ends within 0.008 eV of this program's on average (1.0% of their mean size), and 0.04 eV at worst."], "outcome": "On the lowest proposed path DFT couldn't converge this step's saddle, so the barrier is only an estimate, which may be too high or too low. The top is no stationary point: DFT relaxed it with its reacting coordinates held where PET-MAD's path was highest, and with springs on any other bond within the adsorbate that was about to part. ", "top_above_the_reactants_eV": {"clean": {"rev-vdW-DF2": 0.55, "r²SCAN+rVV10": 0.61, "optB88-vdW": 0.62, "RPBE": 0.76}}, "top_above_the_free_molecule_eV": {"clean": {"rev-vdW-DF2": 0.26, "r²SCAN+rVV10": 0.31, "optB88-vdW": 0.25, "RPBE": 0.91}}, "top_above_the_products_eV": {"clean": {"rev-vdW-DF2": 1.44, "r²SCAN+rVV10": 1.68, "optB88-vdW": 1.5, "RPBE": 1.53}}, "reaction_energy_eV": {"covered": {"rev-vdW-DF2": -0.39, "r²SCAN+rVV10": -0.67, "optB88-vdW": -0.3, "RPBE": 0.64, "range": "1.31 eV, 262% of their mean size (0.37 eV without RPBE)", "signs": "differ, but only by RPBE's"}, "clean": {"rev-vdW-DF2": -0.89, "r²SCAN+rVV10": -1.07, "optB88-vdW": -0.88, "RPBE": -0.76}}, "in_rev-vdW-DF2": {"apart": {"SiH3Cl*": "it lies clear of the slab", "Cl*": "Cl to 1 Si", "SiH3*": "Si to 1 Si"}, "at_the_top": {"bonds_to_the_slab_Å": {"Si1–Si(s)": [2.4]}, "own_bonds_Å": {"Si1–H2": 1.46, "Si1–H3": 1.49, "Si1–H4": 1.49}, "bader_charge_e": -0.42, "bader_charges_e": {"Si1": 2.13, "H2": -0.62, "H3": -0.64, "H4": -0.63, "Cl5": -0.66}, "work_function_eV": {"the_layer_alone": 3.99, "with_it": 5.57}, "wavenumbers_cm-1": "30i 72 107 142 196 247 346 438 499 762 891 924 2147 2191 2362", "to_the_nearest_spectators_Å": ["H3–H(l) 2.32", "Cl5–H(l) 2.38", "Si1–H(l) 2.53"]}}, "notes": ["In RPBE the reactant lies above the free molecule at this structure, so barriers and rates from that state mean little there."], "notes_on_the_results": {"doubts": ["SiH3Cl*, with the layer, moves an atom of the slab by about 0.92 Å, so it doesn't simply lie on the face as that was cut.", "Cl*, with the layer, moves an atom of the slab by about 1.21 Å, so it doesn't simply lie on the face as that was cut.", "SiH3*, with the layer, moves an atom of the slab by about 1.04 Å, so it doesn't simply lie on the face as that was cut.", "The top, with the layer, moves an atom of the slab by about 0.99 Å, so it doesn't simply lie on the face as that was cut."]}, "run_times": ["a search for a fragment's layers with the learned potential PET-MAD (196 atoms): 9,263 s on 16 vCPUs (AMD EPYC).", "anneals by molecular dynamics, and relaxations with a learned potential, and not DFT (156 atoms): 119 s on one shared H100.", "relaxations with a learned potential, and not DFT (156 atoms): 1 s on one shared H100.", "rev-vdW-DF2 relaxation of a slab in our DFT code, 5 runs (156 atoms): 159 to 388 s each on 16 vCPUs (AMD EPYC).", "rev-vdW-DF2 single point on a slab in our DFT code, with a search for lower electronic states, 3 runs (156 to 161 atoms): 41 to 857 s each on 16 vCPUs (AMD EPYC, Intel Xeon).", "a search for a fragment's poses with the learned potential PET-MAD (113 atoms): 447 s on 16 vCPUs (AMD EPYC).", "a search for a step's saddles with the learned potential PET-MAD, 2 runs (113 to 161 atoms): 1,558 to 8,202 s each on 16 vCPUs (AMD EPYC).", "a search for a fragment's poses among spectators with the learned potential PET-MAD (161 atoms): 2,550 s on 16 vCPUs (Intel Xeon).", "rev-vdW-DF2 search for a saddle and its ends in our DFT code, with the learned potential PET-MAD choosing the steps (161 atoms): 2,237 s on 16 vCPUs (AMD EPYC).", "r²SCAN+rVV10 single point on a slab in our DFT code, with a search for lower electronic states, 2 runs (156 to 161 atoms): 301 to 740 s each on 16 vCPUs (AMD EPYC, Intel Xeon).", "optB88-vdW single point on a slab in our DFT code, with a search for lower electronic states, 2 runs (156 to 161 atoms): 101 to 163 s each on 16 vCPUs (AMD EPYC, Intel Xeon).", "RPBE single point on a slab in our DFT code, with a search for lower electronic states, 2 runs (156 to 161 atoms): 98 to 191 s each on 16 vCPUs (AMD EPYC, Intel Xeon).", "rev-vdW-DF2 force constants of an adsorbate by finite differences in our DFT code (161 atoms): 1,074 s on 16 vCPUs (Intel Xeon)."]}